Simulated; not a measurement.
{"material": "amorphous La₀.₅Ti₀.₅O₁.₀₇N₀.₄₆ on monolayer MoS₂", "family": "amorphous insulators on monolayer channels", "design": {"channel": "MoS2", "host": "La", "guest": "Ti", "share": 0.5, "nitrogen": 0.3}, "what": "one periodic stack of amorphous La₀.₅Ti₀.₅O₁.₀₇N₀.₄₆ and monolayer MoS₂, with two interfaces", "formula": "La22Mo12Ti22H8N22O48S24", "method": "A stack is periodic, with one perfect trigonal prismatic sheet of 12 formula units between the two faces of a film of the insulator. The film was melted and quenched alone by the learned potential PET-MAD, with every mass set to 25 u, and four hydrogens on each face, which extra anions balance (two H₂O in an oxide). Restraints kept it within 21 Å, the anions apart, and each hydrogen on an anion near its face. That potential, with D3's dispersion, laid the sheet on the film and set the stack's height. Then r²SCAN+rVV10 relaxed its atoms for up to about eight steps at Γ, and r²SCAN at one other k-point lined up the sheet and the film's middle by the potentials at their atoms. The insulator's edges are medians over 6 cells of the glass alone, which PET-MAD quenched and r²SCAN relaxed. They are from PBE0 with 1/ε∞ of exact exchange, in one snapshot of PET-MAD's zero-point and 300 K vibrations. The sheet is cut from the 2H crystal, as r²SCAN+rVV10 relaxes that. Its edges are the free sheet's in HSE06, each moved as spin–orbit coupling moves r²SCAN's. The code is our DFT code, but for the crystal, the spin–orbit shifts and the glass's ε∞, which are VASP's.", "check_against_measurements": {"summary": "This method failed its check, against 20 barriers for holes by photoemission on MoS₂ and WS₂ of one or more layers. A change of insulator was 1.31 eV off (root mean square), where 0.5 was allowed and predicting no change gives 1.28. The values were 1.0 eV off, and the worst, one each of TiO₂ and ZnO, 2.5 eV. Three changes of channel on silica were 0.95 eV off, against 0.57. Six conduction edges by internal photoemission were from 0.4 eV too low to 1.4 eV too high. These figures are from before hydrogen was tethered to the anions in the melt. The channel's gap, which the barrier for electrons subtracts, is unchecked, as are the density, the permittivity and the bonds.", "properties": {}}, "caveats": ["The barriers rest on the dipoles of the film's faces, which the potential and the assumed amount of hydrogen set, and the standard errors leave that out. The potential feels no long-range field, and nothing keeps a film unpolarised. So a stack's barriers are for the film's middle, between faces whose own can differ by 2 eV. An insulator that is grown on a sheet may meet it quite differently, and its screening of the sheet's gap isn't included.", "A stack has a gap if r²SCAN gives it over 0.3 eV at its one k-point. The others are averaged in, and the mean is unsound if they are the majority.", "By our own rule, a cell is partly crystallised if its cations' strongest Bragg peak is over half a perfect crystal's. Glassy ones have 0.15 to 0.4 of it, and some lie between.", "The hybrid's gaps of these glasses can miss those of real films by about 2 eV either way. Silica's is 9.9 eV against a measured 8.9 (Afanas'ev and Stesmans, 2000).", "The quick quench leaves defects in some films, such as molecules of water, or silicon with under four anions."], "against_photoemission": "This very pair wasn't compared. In the check's TiO₂ on monolayer MoS₂, the barrier for holes is within 0.1 eV of one group's measured value. In the check's TiO₂ on multilayer MoS₂, the barrier for holes is 2.49 eV above one group's measured value. Those two groups' measurements conflict by about 2.5 eV, once the calculated change with thickness is allowed for. Nitrogen moves the valence edge, and this design may miss by another amount.", "this_stack": {"electron_barrier_ev": 2.517, "hole_barrier_ev": -0.787, "r2scan_gap_at_one_k_point_ev": 0.228}, "mean_of_all_stacks": {"electron_barrier_ev": 2.257, "hole_barrier_ev": -0.528, "percent_with_a_gap": 81.25}, "partly_crystallised": false, "strongest_bragg_peak_of_the_cations": 0.188, "closest_pair_across_without_hydrogen": {"atoms": "S–O", "angstrom": 2.89}, "hydrogens_on_no_anion": 0, "oxygens_with_two_or_more_hydrogens": 0, "quench_ps": 13.8, "structure_from_learned_potential": {"lattice_angstrom": [[11.0, 0.0, 0.0], [-5.5, 9.526, 0.0], [0.0, 0.0, 25.634]], "sites_fractional": [["Mo", 0.197, 0.6921, 0.0568], ["S", 0.8634, 0.36, 0.9952], ["S", 0.8638, 0.3603, 0.1172], ["Mo", 0.3639, 0.0248, 0.0567], ["S", 0.0309, 0.6929, 0.9962], ["S", 0.0302, 0.6918, 0.1174], ["Mo", 0.1999, 0.1915, 0.0567], ["S", 0.8633, 0.8584, 0.9966], ["S", 0.8648, 0.8601, 0.1183], ["Mo", 0.3637, 0.5265, 0.0574], ["S", 0.031, 0.1941, 0.9977], ["S", 0.0328, 0.1966, 0.1148], ["Mo", 0.5287, 0.8576, 0.0566], ["S", 0.1988, 0.5273, 0.9957], ["S", 0.1958, 0.5266, 0.1177], ["Mo", 0.5317, 0.3597, 0.0574], ["S", 0.1979, 0.025, 0.9962], ["S", 0.1992, 0.0255, 0.1171], ["Mo", 0.697, 0.6926, 0.0575], ["S", 0.365, 0.3598, 0.9965], ["S", 0.364, 0.3586, 0.1182], ["Mo", 0.8618, 0.0245, 0.0567], ["S", 0.5305, 0.6919, 0.9966], ["S", 0.5314, 0.6943, 0.1176], ["Mo", 0.6969, 0.1934, 0.0563], ["S", 0.3632, 0.8581, 0.9961], ["S", 0.3632, 0.8583, 0.1176], ["Mo", 0.8638, 0.5266, 0.0565], ["S", 0.5303, 0.1933, 0.9961], ["S", 0.5308, 0.1917, 0.1177], ["Mo", 0.0317, 0.8593, 0.0571], ["S", 0.6968, 0.5269, 0.9966], ["S", 0.6984, 0.527, 0.1178], ["Mo", 0.0309, 0.3636, 0.0563], ["S", 0.6963, 0.0254, 0.9958], ["S", 0.6942, 0.0259, 0.1163], ["O", 0.0569, 0.4903, 0.6489], ["N", 0.7016, 0.9605, 0.5895], ["O", 0.069, 0.8289, 0.3262], ["O", 0.48, 0.1575, 0.4174], ["N", 0.4511, 0.014, 0.2749], ["La", 0.3039, 0.6091, 0.6547], ["Ti", 0.7382, 0.5118, 0.6674], ["O", 0.0991, 0.8724, 0.751], ["O", 0.9617, 0.938, 0.6066], ["O", 0.551, 0.6127, 0.4291], ["O", 0.1456, 0.626, 0.2827], ["N", 0.9353, 0.0525, 0.4023], ["N", 0.053, 0.3503, 0.3742], ["La", 0.1179, 0.0424, 0.8084], ["N", 0.348, 0.1601, 0.7561], ["Ti", 0.6085, 0.1867, 0.2569], ["O", 0.1918, 0.7649, 0.6014], ["La", 0.3138, 0.3273, 0.2517], ["Ti", 0.9979, 0.6024, 0.6015], ["La", 0.9122, 0.8576, 0.7049], ["O", 0.2013, 0.6746, 0.7289], ["O", 0.2683, 0.5451, 0.44], ["N", 0.7903, 0.3545, 0.4238], ["O", 0.5666, 0.7613, 0.3388], ["O", 0.1304, 0.4987, 0.8739], ["Ti", 0.4556, 0.1406, 0.8041], ["O", 0.4888, 0.6368, 0.8008], ["O", 0.6985, 0.6352, 0.7027], ["Ti", 0.6802, 0.4583, 0.2905], ["N", 0.969, 0.726, 0.5514], ["O", 0.1367, 0.8585, 0.2264], ["La", 0.955, 0.3883, 0.2939], ["O", 0.805, 0.4439, 0.7193], ["La", 0.4361, 0.5238, 0.5144], ["N", 0.7836, 0.1267, 0.8369], ["O", 0.5026, 0.0145, 0.7746], ["La", 0.0755, 0.1092, 0.4869], ["N", 0.7847, 0.767, 0.3666], ["La", 0.4124, 0.8689, 0.5565], ["O", 0.058, 0.0878, 0.893], ["O", 0.8709, 0.8912, 0.7935], ["La", 0.2961, 0.9987, 0.3648], ["O", 0.6353, 0.4665, 0.3638], ["O", 0.3628, 0.563, 0.2278], ["O", 0.7061, 0.0842, 0.3909], ["O", 0.2648, 0.2932, 0.4404], ["O", 0.9831, 0.4557, 0.5512], ["N", 0.2324, 0.1267, 0.3082], ["Ti", 0.9587, 0.9137, 0.3626], ["O", 0.0675, 0.131, 0.7132], ["Ti", 0.0522, 0.7181, 0.2712], ["Ti", 0.6509, 0.2163, 0.3863], ["O", 0.5542, 0.1186, 0.5479], ["Ti", 0.3341, 0.7396, 0.4318], ["N", 0.3289, 0.0609, 0.8665], ["Ti", 0.7957, 0.869, 0.5692], ["O", 0.0801, 0.327, 0.2373], ["La", 0.5142, 0.4545, 0.7586], ["O", 0.0861, 0.9305, 0.4241], ["O", 0.6094, 0.3141, 0.8035], ["O", 0.4551, 0.864, 0.6548], ["Ti", 0.9019, 0.1976, 0.4105], ["La", 0.6701, 0.8798, 0.8009], ["Ti", 0.0112, 0.5411, 0.7103], ["N", 0.9516, 0.6603, 0.6645], ["O", 0.4861, 0.8227, 0.4742], ["O", 0.2391, 0.0155, 0.6399], ["La", 0.4081, 0.7671, 0.2791], ["La", 0.4355, 0.2033, 0.506], ["La", 0.6946, 0.8726, 0.4297], ["N", 0.2923, 0.424, 0.7089], ["N", 0.89, 0.6275, 0.4615], ["O", 0.5558, 0.3287, 0.2437], ["La", 0.7533, 0.2327, 0.7556], ["O", 0.1232, 0.1187, 0.2122], ["Ti", 0.727, 0.4901, 0.4334], ["Ti", 0.1066, 0.9984, 0.2629], ["O", 0.3717, 0.639, 0.5703], ["Ti", 0.6478, 0.9726, 0.6577], ["Ti", 0.5575, 0.5882, 0.3615], ["N", 0.6964, 0.2918, 0.3161], ["O", 0.7098, 0.1594, 0.6626], ["N", 0.2003, 0.7543, 0.4684], ["N", 0.0097, 0.3907, 0.752], ["O", 0.5417, 0.3719, 0.6737], ["N", 0.9168, 0.9424, 0.2856], ["Ti", 0.7715, 0.5813, 0.5387], ["Ti", 0.0639, 0.8047, 0.4805], ["La", 0.8771, 0.0678, 0.2125], ["N", 0.1881, 0.9802, 0.5259], ["O", 0.6283, 0.5979, 0.2819], ["La", 0.2522, 0.5724, 0.8057], ["Ti", 0.7239, 0.7961, 0.2919], ["La", 0.7805, 0.2444, 0.5766], ["O", 0.3661, 0.4666, 0.3398], ["O", 0.7199, 0.9282, 0.7125], ["Ti", 0.1199, 0.3016, 0.7406], ["O", 0.8487, 0.9176, 0.5025], ["La", 0.002, 0.2696, 0.8801], ["La", 0.2995, 0.9252, 0.7111], ["La", 0.0217, 0.4906, 0.4673], ["O", 0.6584, 0.871, 0.2441], ["O", 0.3513, 0.8123, 0.3676], ["N", 0.619, 0.4434, 0.4935], ["O", 0.6735, 0.6734, 0.5606], ["O", 0.3294, 0.3077, 0.558], ["O", 0.9425, 0.2318, 0.4801], ["Ti", 0.2348, 0.3984, 0.3941], ["La", 0.307, 0.2461, 0.6531], ["O", 0.7728, 0.1986, 0.2348], ["N", 0.7708, 0.4708, 0.5947], ["Ti", 0.1124, 0.8958, 0.5883], ["O", 0.1637, 0.2934, 0.8101], ["N", 0.8638, 0.5528, 0.2578], ["H", 0.8459, 0.5408, 0.2182], ["H", 0.1193, 0.3973, 0.2099], ["H", 0.4106, 0.595, 0.1946], ["H", 0.3724, 0.0032, 0.2501], ["H", 0.331, 0.9821, 0.8866], ["H", 0.3247, 0.1248, 0.8943], ["H", 0.7076, 0.1317, 0.8587], ["H", 0.013, 0.0143, 0.9184]]}, "structure_after_r2scan": {"lattice_angstrom": [[11.0, 0.0, 0.0], [-5.5, 9.526, 0.0], [0.0, 0.0, 25.634]], "sites_fractional": [["Mo", 0.2041, 0.7138, 0.0531], ["S", 0.871, 0.3812, 0.9913], ["S", 0.8705, 0.3824, 0.1139], ["Mo", 0.3713, 0.0469, 0.0528], ["S", 0.0382, 0.7149, 0.9917], ["S", 0.0365, 0.7128, 0.1136], ["Mo", 0.2049, 0.2128, 0.0532], ["S", 0.8701, 0.8797, 0.9927], ["S", 0.8713, 0.8807, 0.1144], ["Mo", 0.3694, 0.5466, 0.0539], ["S", 0.0384, 0.2165, 0.9932], ["S", 0.0385, 0.2168, 0.1126], ["Mo", 0.5369, 0.8796, 0.0528], ["S", 0.2053, 0.5485, 0.9922], ["S", 0.2032, 0.5482, 0.1146], ["Mo", 0.5377, 0.3803, 0.0536], ["S", 0.2043, 0.0472, 0.9922], ["S", 0.2062, 0.0465, 0.1138], ["Mo", 0.7033, 0.7133, 0.0535], ["S", 0.3708, 0.3804, 0.9926], ["S", 0.3702, 0.379, 0.1149], ["Mo", 0.8702, 0.0474, 0.0528], ["S", 0.5362, 0.7121, 0.9923], ["S", 0.5369, 0.7138, 0.1141], ["Mo", 0.7048, 0.2148, 0.0528], ["S", 0.3706, 0.8799, 0.9918], ["S", 0.3708, 0.8802, 0.1141], ["Mo", 0.8703, 0.5478, 0.0524], ["S", 0.5379, 0.2148, 0.992], ["S", 0.5382, 0.213, 0.1142], ["Mo", 0.0388, 0.8813, 0.0533], ["S", 0.7025, 0.547, 0.9922], ["S", 0.7046, 0.5472, 0.1143], ["Mo", 0.0378, 0.384, 0.0531], ["S", 0.7039, 0.0471, 0.9917], ["S", 0.7022, 0.0469, 0.1132], ["O", 0.0446, 0.4741, 0.6521], ["N", 0.6975, 0.952, 0.592], ["O", 0.0692, 0.8257, 0.3242], ["O", 0.4809, 0.151, 0.4171], ["N", 0.4528, 0.0089, 0.2729], ["La", 0.2948, 0.597, 0.6551], ["Ti", 0.7361, 0.5069, 0.6711], ["O", 0.0928, 0.8643, 0.7559], ["O", 0.9567, 0.9267, 0.6084], ["O", 0.5504, 0.6102, 0.4287], ["O", 0.1488, 0.6232, 0.2809], ["N", 0.9385, 0.0469, 0.4027], ["N", 0.056, 0.3436, 0.3727], ["La", 0.1174, 0.0365, 0.8113], ["N", 0.3445, 0.152, 0.7595], ["Ti", 0.6084, 0.1855, 0.2566], ["O", 0.1863, 0.7551, 0.6036], ["La", 0.3128, 0.3264, 0.2537], ["Ti", 0.9907, 0.5912, 0.6046], ["La", 0.9111, 0.8539, 0.7071], ["O", 0.194, 0.66, 0.7317], ["O", 0.2665, 0.5396, 0.4404], ["N", 0.7933, 0.3529, 0.4234], ["O", 0.5687, 0.7609, 0.3377], ["O", 0.1303, 0.4904, 0.8799], ["Ti", 0.4522, 0.1279, 0.8065], ["O", 0.4836, 0.6244, 0.8053], ["O", 0.6981, 0.6278, 0.7082], ["Ti", 0.68, 0.4555, 0.2907], ["N", 0.9679, 0.7165, 0.5522], ["O", 0.1325, 0.8526, 0.2233], ["La", 0.9547, 0.3864, 0.2958], ["O", 0.7969, 0.43, 0.7222], ["La", 0.4324, 0.5161, 0.5151], ["N", 0.7586, 0.1069, 0.8425], ["O", 0.4954, 0.0032, 0.774], ["La", 0.08, 0.1071, 0.4891], ["N", 0.7852, 0.7645, 0.3658], ["La", 0.4081, 0.86, 0.5576], ["O", 0.0398, 0.0775, 0.8979], ["O", 0.8713, 0.8955, 0.7973], ["La", 0.2932, 0.9919, 0.3673], ["O", 0.6412, 0.4695, 0.3629], ["O", 0.3659, 0.564, 0.2246], ["O", 0.7111, 0.0816, 0.3905], ["O", 0.2674, 0.2875, 0.4394], ["O", 0.9812, 0.4457, 0.554], ["N", 0.2369, 0.1214, 0.3059], ["Ti", 0.9604, 0.9117, 0.363], ["O", 0.0647, 0.1234, 0.7145], ["Ti", 0.0543, 0.715, 0.2701], ["Ti", 0.6534, 0.2117, 0.3872], ["O", 0.5524, 0.1117, 0.5497], ["Ti", 0.3337, 0.7337, 0.432], ["N", 0.3224, 0.0437, 0.8693], ["Ti", 0.7935, 0.8625, 0.5701], ["O", 0.0882, 0.3343, 0.2376], ["La", 0.5083, 0.4392, 0.7614], ["O", 0.0875, 0.9251, 0.4241], ["O", 0.6049, 0.3006, 0.8067], ["O", 0.4465, 0.8513, 0.656], ["Ti", 0.9069, 0.1931, 0.4106], ["La", 0.6629, 0.866, 0.8031], ["Ti", 0.0032, 0.5278, 0.7137], ["N", 0.95, 0.6506, 0.669], ["O", 0.4862, 0.8201, 0.4739], ["O", 0.2259, 0.0029, 0.6439], ["La", 0.4093, 0.7667, 0.2798], ["La", 0.4378, 0.1979, 0.5069], ["La", 0.6969, 0.8701, 0.4317], ["N", 0.2904, 0.4172, 0.7107], ["N", 0.8898, 0.6246, 0.4623], ["O", 0.5569, 0.3262, 0.2421], ["La", 0.7455, 0.2189, 0.7561], ["O", 0.1233, 0.1181, 0.2113], ["Ti", 0.7282, 0.4886, 0.4342], ["Ti", 0.1079, 0.9948, 0.2614], ["O", 0.3687, 0.6305, 0.5706], ["Ti", 0.6392, 0.9603, 0.6599], ["Ti", 0.5617, 0.5895, 0.3614], ["N", 0.6948, 0.288, 0.3161], ["O", 0.699, 0.147, 0.6652], ["N", 0.2005, 0.7484, 0.4687], ["N", 0.0021, 0.3767, 0.7588], ["O", 0.5383, 0.3671, 0.6753], ["N", 0.9197, 0.9445, 0.2857], ["Ti", 0.7695, 0.5734, 0.5402], ["Ti", 0.0658, 0.8009, 0.4821], ["La", 0.8802, 0.0709, 0.2144], ["N", 0.1887, 0.9727, 0.5275], ["O", 0.6315, 0.5978, 0.2799], ["La", 0.2517, 0.5633, 0.808], ["Ti", 0.7257, 0.7955, 0.2915], ["La", 0.7768, 0.2368, 0.5811], ["O", 0.3692, 0.4639, 0.3395], ["O", 0.7159, 0.9203, 0.7145], ["Ti", 0.118, 0.2938, 0.7421], ["O", 0.849, 0.919, 0.5038], ["La", 0.9901, 0.2615, 0.872], ["La", 0.2898, 0.9097, 0.7132], ["La", 0.0212, 0.4843, 0.4708], ["O", 0.6634, 0.871, 0.242], ["O", 0.3489, 0.8072, 0.3672], ["N", 0.6173, 0.4384, 0.4936], ["O", 0.6725, 0.6675, 0.5608], ["O", 0.3201, 0.2967, 0.5568], ["O", 0.9496, 0.2296, 0.4797], ["Ti", 0.2382, 0.3949, 0.3942], ["La", 0.3044, 0.2368, 0.654], ["O", 0.776, 0.2026, 0.2328], ["N", 0.7705, 0.4676, 0.5969], ["Ti", 0.1093, 0.8849, 0.5897], ["O", 0.168, 0.2891, 0.8115], ["N", 0.8658, 0.5512, 0.2593], ["H", 0.8455, 0.5326, 0.22], ["H", 0.1397, 0.4193, 0.2169], ["H", 0.4487, 0.6031, 0.2028], ["H", 0.3711, 0.0071, 0.2526], ["H", 0.3157, 0.9578, 0.8869], ["H", 0.32, 0.1042, 0.8988], ["H", 0.6785, 0.1149, 0.8599], ["H", 0.9564, 0.9898, 0.906]]}, "definitions": "The barrier for holes is the channel's valence edge less the insulator's, and that for electrons is the insulator's conduction edge less the channel's. By our own rule, the glass's valence edge passes over one filled level for every 20 anions, which in oxides usually puts it 0.2 to 0.7 eV under the highest, and with nitrogen can put it further. Its conduction edge passes over up to as many empty levels that are spread over fewer than ten atoms.", "run_times": ["r²SCAN and HSE06 on the channel in our DFT code, 2 runs (3 to 12 atoms): 8 to 30 s each on 16 vCPUs (AMD EPYC, Intel Xeon).", "melt, quench and vibrations of the glass with PET-MAD, 6 runs (101 atoms): 1,423 to 3,233 s each on 4 vCPUs (AMD EPYC).", "r²SCAN relaxation of the glass in our DFT code, 6 runs (101 atoms): 284 to 689 s each on 16 vCPUs (AMD EPYC, Intel Xeon).", "levels of the glass in our DFT code, once with HSE06 and twice with dielectric-dependent PBE0, 6 runs (101 atoms): 313 to 1,144 s each on 16 vCPUs (AMD EPYC, Intel Xeon).", "melt and quench of the film with PET-MAD, 16 runs (122 atoms): 1,397 to 2,246 s each on 4 vCPUs (AMD EPYC).", "relaxation of the sheet on the film with PET-MAD and D3, 16 runs (158 atoms): 361 to 714 s each on 4 vCPUs (AMD EPYC).", "r²SCAN+rVV10 relaxation of the stack in our DFT code, 16 runs (158 atoms): 100 to 171 s each on 16 vCPUs (AMD EPYC, Intel Xeon)."]}